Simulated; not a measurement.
{"formula": "Mo2S3", "space_group": "P2_1/m", "property": "a calculation that gave no result", "of": {"calculation": "the spins' linear response", "settings": {"transition": "Curie", "functional": "r2SCAN"}}, "method": {"name": "the spins' linear response, for the crystal as relaxed in r²SCAN", "program": "dft"}, "caution": "The crystal's structure or ground state is in some doubt; see the notes after the results.", "structure": {"cell": {"a": 6.139, "b": 3.208, "c": 8.695, "beta": 102.68}, "sites": [["Mo", "2e", 0.1072, 0.25, 0.1232], ["Mo", "2e", 0.3148, 0.25, 0.511], ["S", "2e", 0.5042, 0.25, 0.3044], ["S", "2e", 0.7266, 0.25, 0.0142], ["S", "2e", 0.9706, 0.25, 0.6578]], "relaxed_in": "r²SCAN", "starting_structure": "a measured one from the Crystallography Open Database"}, "ground_state": {"method": "r²SCAN", "program": "dft", "energy_above_hull_meV_per_atom": 63, "magnetic_order": "ferromagnetic"}, "notes_on_the_results": {"notes": ["The calculation in r²SCAN gave no ordering temperature. The response couldn't be completed, as happens where a moment dies on the finer mesh or the state is unstable, so there are no values.", "The remaining notes are on the crystal's structure and ground state.", "DFT often gives a metal weak moments that the real one lacks, so this one's may not be real."]}, "run_times": {"this_calculation": ["r²SCAN single point (10 atoms, 84 k-points, spin-polarised, light settings): 10 s on 4 vCPUs (AMD EPYC).", "r²SCAN single point with exchange couplings, stopped by an error (10 atoms, 576 k-points, spin-polarised): 22 min on 16 vCPUs (Intel Xeon).", "Together these used 5.8 vCPU-hours."]}}